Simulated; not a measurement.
{"formula": "TaAs", "space_group": "P-6m2", "property": "plasma frequency and Fermi velocity", "method": {"name": "r²SCAN", "program": "The DFT code and BoltzTraP2 26.3.1", "known_error": "In our tests on 28 metals, its plasma frequencies missed the measured ones by 13% in the median and were mostly too high, most of all in the magnets Fe and FeSn, at 1.7 and 2.6 times the measured."}, "notes": ["BoltzTraP2 interpolated the bands from 2800 irreducible k-points. The sums over the Fermi surface are at 300 K, without spin–orbit coupling. The plasma frequency is Drude's, unscreened. All electrons are taken to have one mean free path λ, which isn't calculated. Correlations that make electrons heavier are left out."], "structure": {"cell": {"a": 3.408, "c": 3.451}, "sites": [["Ta", "1a", 0, 0, 0], ["As", "1d", "1/3", "2/3", 0.5]], "relaxed_in": "r²SCAN", "starting_structure": "a calculated one from the Open Quantum Materials Database"}, "values": {"plasma_frequency_eV": 1.94, "rms_fermi_velocity_1e5_m_per_s": 4.23, "resistivity_times_mean_free_path_1e-16_ohm_m2": 61.5, "lowest_plasma_frequency_eV": 1.68, "highest_plasma_frequency_eV": 2.37, "resistivity_times_mean_free_path_along_best_axis_1e-16_ohm_m2": 43.6, "resistivity_times_mean_free_path_along_worst_axis_1e-16_ohm_m2": 77.3}, "ground_state": {"method": "r²SCAN", "program": "dft", "energy_above_hull_meV_per_atom": 0, "magnetic_order": "none"}, "notes_on_the_results": {"notes": ["The plasma frequency is 1.68 eV in the ab plane and 2.37 along c, with a root mean square of 1.94. On their own k-mesh, these sums have 0.14 states per eV and atom at the Fermi level.", "The resistivity times λ is 77.3 × 10⁻¹⁶ Ω m² in the ab plane and 43.6 along c, with a harmonic mean of 61.5."]}, "run_times": {"this_property": ["r²SCAN single point with band energies, 7 runs (2 atoms, 12×12×12 k-mesh): from 6 s (bands at 192 k-points) to 17 s (bands at 2,800 k-points) on 4 vCPUs (AMD EPYC), summing to 60 s.", "BoltzTraP2, band interpolation and Boltzmann transport, 4 runs (2 atoms): from 5 s (2 bands, 192 irreducible k-points) to 61 s (3 bands, 2,800 irreducible k-points) on 4 vCPUs (Intel Xeon), summing to 81 s.", "Together these used 9.4 vCPU-minutes."]}}